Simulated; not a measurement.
{"formula": "RbH2PO4", "space_group": "I-42d", "property": "the elastic constants, and the bulk, shear and Young's moduli", "method": {"name": "small strains, starting from the crystal as relaxed in vdW-DF2", "program": "VASP 6.6.1", "run_in": "vdW-DF2", "as_run": ["VASP strained the relaxed crystal, in vdW-DF2."], "in_general": "The cell is strained slightly along each independent direction, its atoms are relaxed, and the elastic constants are read from the stresses, in the ground state's own method and magnetic order. The moduli are Hill's means for a dense polycrystal at 0 K. They say how a perfect crystal gives at first, and nothing of when it yields or breaks. Our DFT code, VASP or ABINIT gives the forces and stresses, and our own scripts fit the constants to them. Outside our DFT code they also relax the atoms, and they correct VASP's stress for its cutoff.", "caveats": ["In the real crystal, the H of each of the shortest hydrogen bonds lies in one of two places at random. Here it lies midway between them."]}, "notes": ["VASP strained the relaxed crystal, in vdW-DF2."], "caution": "Some of these results are doubtful; see the notes after them.", "values": {"bulk_modulus_in_GPa": null, "shear_modulus_in_GPa": null, "Young's_modulus_in_GPa": null}, "structure": {"cell": {"a": 7.662, "c": 7.39}, "sites": [["Rb", "4a", 0, 0, 0], ["H", "8d", 0.3625, 0.25, 0.125], ["P", "4b", 0, 0, 0.5], ["O", "16e", 0.0909, 0.6417, 0.871]], "relaxed_in": "vdW-DF2", "starting_structure": "a calculated one from the Materials Project"}, "notes_on_the_results": {"notes": ["Stiffness: a strain of about 1% moves atoms by up to 0.31 Å, and that cell ends about 28 meV per atom below the relaxed crystal. So the crystal is unstable, or only a small barrier keeps it from a lower structure, and there are no reliable elastic constants. Atoms of the site H move furthest, one of them roughly along b, under the strain ε₃ = +1%, ε₆ = −1.5% (x along a and y in the plane of a and b).", "A linear fit to the stresses all the same gives, in GPa, C₁₁ = 78.5, C₁₂ = −5.4, C₁₃ = 18.3, C₃₃ = 56.6, C₄₄ = 8.7, C₆₆ = −2.0 (atoms relaxed under strains of about 1%, x along a and y in the plane of a and b). By those the crystal would be mechanically unstable. These numbers may be far off, and don't count as results.", "That fit includes the lower structure's stress, so its numbers aren't this crystal's."]}, "run_times": {"this_calculation": ["The learned potential PET-OMat, finite-difference Hessian to precondition DFT's relaxation, 4 runs (16 atoms): 11 to 14 s each on 4 vCPUs (Intel Xeon), summing to 51 s.", "VASP, vdW-DF2 relaxation in a fixed cell for the elastic constants, 4 runs (16 atoms, 5×5×5 k-mesh): from 4.9 min (12 steps) to 21 min (17 steps) on 32 vCPUs, summing to 55 min.", "Together these used 29 vCPU-hours."]}}